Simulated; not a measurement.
{"formula": "Y3ScAu4", "space_group": "P4/mmm", "property": "relaxed structure and formation energy", "method": {"name": "r²SCAN", "program": "our DFT code", "known_error": "On alloys and other crystals with few anions or none in our tests, it missed measured formation enthalpies by 0.05 eV per atom and volumes by 1.5% on average. Its competing phases and elements may have used any of our builds. Put on one zero, their energies agreed within 0.13 meV per atom in nine of ten, but about one magnetic run in fifty ended in another state."}, "notes": ["A learned potential took the relaxation's first steps, and DFT finished it. No distortion of lower symmetry was looked for, except any that an order of spins or orbitals brings, so the crystal may be unstable against one.", "The values with spin–orbit coupling rest on a further run, with no atom moved. All the others leave it out. In our tests on six compounds, our DFT code and VASP differed by 0.01 eV per atom on average in the coupling's effect on the formation energy.", "The hull is built from a list of measured and predicted phases of these elements, in the same method. Most of those were relaxed by a learned potential and then loosely by DFT, which in a few left the potential's cell as it was.", "In our tests the cohesive energies of 22 transition metals missed by 0.4 eV per atom on average, and a compound carries its elements' errors in proportion.", "The states at the Fermi level are averaged over about 0.1 eV.", "A label such as Y1 counts that element's sites, in the structure's order.", "The formation energy is relative to hcp Y (ferromagnetic in r²SCAN, unlike the real metal; the moments lower that metal by about 40 meV per Y atom), hcp Sc (ferromagnetic in r²SCAN, unlike the real metal; the moments lower that metal by about 40 meV per Sc atom) and fcc Au.", "Our list of phases has no other structure of this formula, so none was compared."], "values": {"formation_energy_eV_per_atom": -0.893, "energy_above_hull_meV_per_atom": 40, "cohesive_energy_eV_per_atom": 4.65, "band_gap_eV": 0.0, "states_at_fermi_level_per_eV_per_atom": 0.56, "unenhanced_sommerfeld_coefficient_mJ_per_K2_per_mol_of_atoms": 1.31, "density_g_per_cm3": 10.33, "volume_Å3_per_atom": 22.09, "magnetic_order": "none", "formation_energy_with_spin_orbit_eV_per_atom": -0.921, "band_gap_with_spin_orbit_eV": 0.0, "states_at_fermi_level_with_spin_orbit_per_eV_per_atom": 0.52, "dimensions_of_bonding": 3, "is_polar": false, "nearest_neighbours_Å": {"Sc–Au": 2.94, "Y–Au": 3.08}, "neighbours": {"Y1": "8 Au at 3.08 Å and 6 Y (4 at 3.53 and 2 at 3.65 Å)", "Y2": "8 Au (4 at 3.10 and 4 at 3.13 Å), 1 Sc at 3.45 Å and 5 Y (4 at 3.53 and 1 at 3.65 Å)", "Sc": "8 Au at 2.94 Å, 2 Y at 3.45 Å and 4 Sc at 3.53 Å", "Au1": "8 Y (4 at 3.08 and 4 at 3.10 Å) and 5 Au (4 at 3.53 and 1 at 3.62 Å)", "Au2": "4 Sc at 2.94 Å, 5 Au (1 at 3.12 and 4 at 3.53 Å) and 4 Y at 3.13 Å"}, "lowest_mixture_of_other_formulas": [{"formula": "YAu", "space_group": "Cmcm", "share_of_atoms": 0.75, "formation_energy_eV_per_atom": -0.957, "structure_is_from": "the Materials Project"}, {"formula": "ScAu", "space_group": "Cmcm", "share_of_atoms": 0.25, "formation_energy_eV_per_atom": -0.86, "structure_is_by_analogy": true}], "energy_above_that_mixture_meV_per_atom": 40}, "structure": {"cell": {"a": 3.526, "c": 14.214}, "sites": [["Y", "1a", 0, 0, 0], ["Y", "2g", 0, 0, 0.2569], ["Sc", "1b", 0, 0, 0.5], ["Au", "2h", 0.5, 0.5, 0.1275], ["Au", "2h", 0.5, 0.5, 0.3904]], "relaxed_in": "r²SCAN", "before_relaxation": {"source": "a calculated one from the Alexandria database", "space_group": "P4/mmm", "cell": {"a": 3.549, "c": 14.281}, "sites": [["Y", "1a", 0, 0, 0], ["Y", "2g", 0, 0, 0.2569], ["Sc", "1b", 0, 0, 0.5], ["Au", "2h", 0.5, 0.5, 0.1279], ["Au", "2h", 0.5, 0.5, 0.39]]}}, "notes_on_the_results": {"notes": ["The ScAu in the mixture lies 5 meV per atom below a measured form, which is in space group Pm-3m (COD 1510291).", "No lower state came from starting with parallel spins."]}, "run_times": {"relaxation_and_ground_state": ["The learned potential PET-MAD, first guess at the structure, which DFT may not use (8 atoms): 12 s on 4 vCPUs (AMD EPYC).", "Our DFT code, r²SCAN single point, 5 runs (8 atoms): from 9 s (196 k-points, light settings) to 15 s (484 k-points) on 4 vCPUs (AMD EPYC), summing to 68 s.", "Our DFT code, r²SCAN relaxation (8 atoms, 256 k-points, 4 steps): 23 s on 4 vCPUs (AMD EPYC).", "Our DFT code, r²SCAN relaxation (8 atoms, 484 k-points, 4 steps): 12 s on 16 vCPUs (AMD EPYC).", "Our DFT code, r²SCAN single point with band energies (8 atoms, 256 k-points, bands at 141 k-points): 8 s on 16 vCPUs (AMD EPYC).", "Our DFT code, r²SCAN single point with density of states (8 atoms, 98 k-points, 784-point k-mesh for the density of states): 18 s on 4 vCPUs (AMD EPYC).", "Our DFT code, r²SCAN+SOC single point with density of states (8 atoms, 98 k-points, 784-point k-mesh for the density of states): 19 s on 16 vCPUs (AMD EPYC).", "Together these used 18 vCPU-minutes."]}}